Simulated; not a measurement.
{"material": "amorphous Nb₀.₇Zr₀.₃O₂.₃₅ on InGaAs₂", "family": "amorphous insulators on silicon, germanium and other cubic channels", "design": {"channel": "InGaAs2", "host": "Nb", "guest": "Zr", "share": 0.3, "nitrogen": 0}, "what": "one cell of amorphous Nb₀.₇Zr₀.₃O₂.₃₅", "formula": "Nb20Zr9O68", "method": "Quenched from the melt with the learned potential PET-MAD, which also gave the vibrations, and relaxed with its cell in r²SCAN (our DFT code). The gap with vibrations is from one snapshot, so its difference from the gap at rest is noisy. A gap is at Γ. It passes over one filled level for every 20 anions, and up to as many empty ones that are spread over fewer than ten atoms. Our DFT code is version 0.2.0, and VASP is version 6.6.1, in our patched build r10. PET-MAD gives forces in two ways, as the gradient of its energy and by a quicker direct prediction, which needn't agree with it. This cell was quenched with the gradient, and the glasses in the method's own check against measurements with the direct forces. The optical permittivity is from r²SCAN in VASP.", "check_against_measurements": {"summary": "This method failed its check, against internal photoemission from one group on 12 channels and photoemission from seven groups on silicon. Between channels, a change in the insulator's conduction edge over the channel's valence edge was 0.68 eV off (root mean square), where 0.5 was allowed and predicting no change gives 0.70. A change of insulator was 0.69 eV off for electrons, against 0.64, and 0.87 for holes, against 0.92. Without silica, both were about twice as far off as predicting no change. Against internal photoemission, the conduction edges of insulators other than silica lay 0.5 eV too low on silicon, on average, and 0.5 eV too high on germanium. Barriers for holes were 0.7 eV too high on average, and Al₂O₃'s and HfO₂'s on silicon 0.9 to 2.3 eV too high. Nine of the alloy channels weren't compared, SiGe among them. The channel's gap, which the barrier for electrons subtracts, is unchecked, as are the density, the permittivity and the bonds.", "properties": {}}, "caveats": ["By our own rule, a cell is partly crystallised if its cations' strongest Bragg peak is over half a perfect crystal's. Glassy ones have 0.15 to 0.4 of it, and some lie between.", "The hybrid's gaps of these glasses can miss those of real films by about 2 eV either way. Silica's is 9.9 eV against a measured 8.9 (Afanas'ev and Stesmans, 2000)."], "quench_ps": 14.1, "partly_crystallised": false, "density_g_cm3": 4.346, "optical_permittivity_zz": 4.253, "gap_ev": {"r2scan": 3.727, "hse06": 4.776, "dielectric_dependent_pbe0": 5.408, "dielectric_dependent_pbe0_with_vibrations": 5.061}, "cations": {"Nb": {"anions_around": 5.55, "median_bond_angstrom": 1.949}, "Zr": {"anions_around": 6.444, "median_bond_angstrom": 2.14}}, "largest_force_left_ev_angstrom": 0.053, "structure_from_learned_potential": {"lattice_angstrom": [[11.417, 0.0, 0.0], [0.0, 11.417, 0.0], [0.0, 0.0, 11.417]], "sites_fractional": [["O", 0.6126, 0.0095, 0.0686], ["Zr", 0.0934, 0.9386, 0.7459], ["O", 0.0269, 0.9733, 0.2116], ["O", 0.0802, 0.9467, 0.9366], ["Nb", 0.4897, 0.7761, 0.0924], ["O", 0.8172, 0.2037, 0.5571], ["O", 0.196, 0.0345, 0.3667], ["Zr", 0.9532, 0.1391, 0.2098], ["O", 0.1845, 0.1946, 0.5641], ["O", 0.2174, 0.3277, 0.2347], ["Nb", 0.2265, 0.2665, 0.0652], ["O", 0.6341, 0.2443, 0.6831], ["O", 0.639, 0.2241, 0.4178], ["O", 0.1115, 0.9561, 0.5604], ["O", 0.0625, 0.5455, 0.3018], ["Nb", 0.6186, 0.6899, 0.8079], ["Nb", 0.8197, 0.1384, 0.7215], ["Nb", 0.9573, 0.679, 0.2768], ["O", 0.5852, 0.2303, 0.0454], ["Nb", 0.7564, 0.1153, 0.4148], ["O", 0.3828, 0.1623, 0.4255], ["O", 0.9406, 0.073, 0.3941], ["O", 0.322, 0.6393, 0.4255], ["Nb", 0.3569, 0.921, 0.8265], ["O", 0.9918, 0.7564, 0.1419], ["O", 0.6454, 0.4614, 0.1282], ["O", 0.852, 0.5394, 0.1875], ["O", 0.5272, 0.6025, 0.3747], ["O", 0.4794, 0.0817, 0.8505], ["O", 0.977, 0.5338, 0.7643], ["O", 0.7678, 0.6168, 0.8443], ["O", 0.0366, 0.792, 0.374], ["Nb", 0.1272, 0.5026, 0.8706], ["O", 0.1549, 0.3981, 0.9955], ["O", 0.3927, 0.9249, 0.9977], ["O", 0.7294, 0.4592, 0.3977], ["O", 0.5576, 0.8003, 0.4843], ["O", 0.3911, 0.6646, 0.0759], ["O", 0.7136, 0.0212, 0.6937], ["O", 0.2655, 0.026, 0.7251], ["Nb", 0.0619, 0.9582, 0.3985], ["Nb", 0.4234, 0.7734, 0.3996], ["Nb", 0.3645, 0.2672, 0.3103], ["O", 0.9912, 0.8037, 0.7228], ["O", 0.3124, 0.4923, 0.6039], ["O", 0.467, 0.8555, 0.7323], ["O", 0.8395, 0.2672, 0.1071], ["O", 0.4699, 0.3887, 0.325], ["Nb", 0.9765, 0.9078, 0.0497], ["Zr", 0.9326, 0.7004, 0.8422], ["O", 0.2971, 0.1686, 0.9596], ["O", 0.5244, 0.5391, 0.9052], ["O", 0.0931, 0.1846, 0.1015], ["O", 0.5699, 0.7765, 0.9353], ["O", 0.6915, 0.9826, 0.4653], ["O", 0.4313, 0.8368, 0.2498], ["O", 0.7558, 0.4594, 0.6616], ["Zr", 0.5966, 0.9143, 0.6127], ["Nb", 0.1018, 0.397, 0.3523], ["O", 0.5232, 0.4354, 0.5621], ["O", 0.4909, 0.3301, 0.8478], ["O", 0.0727, 0.4063, 0.5119], ["Nb", 0.8144, 0.4246, 0.0718], ["O", 0.9293, 0.4653, 0.966], ["O", 0.7511, 0.135, 0.8904], ["O", 0.6895, 0.7922, 0.7047], ["O", 0.2319, 0.826, 0.8131], ["Nb", 0.8351, 0.4412, 0.7999], ["O", 0.958, 0.0597, 0.7374], ["O", 0.471, 0.0623, 0.612], ["O", 0.3671, 0.2892, 0.6735], ["O", 0.2749, 0.3798, 0.4249], ["O", 0.8729, 0.8208, 0.9601], ["O", 0.6177, 0.7067, 0.1663], ["Zr", 0.4521, 0.0944, 0.0295], ["O", 0.3677, 0.1708, 0.1724], ["Nb", 0.205, 0.3483, 0.6082], ["O", 0.2802, 0.5324, 0.8319], ["Zr", 0.2888, 0.0482, 0.536], ["O", 0.1347, 0.37, 0.7495], ["O", 0.7731, 0.1119, 0.2461], ["O", 0.3912, 0.3788, 0.0644], ["O", 0.8089, 0.7001, 0.3334], ["Zr", 0.6825, 0.5793, 0.2756], ["Nb", 0.4142, 0.4995, 0.4512], ["Zr", 0.686, 0.3621, 0.5283], ["Nb", 0.4902, 0.1905, 0.7239], ["O", 0.8848, 0.2911, 0.7776], ["Nb", 0.5339, 0.4054, 0.0002], ["O", 0.3379, 0.8839, 0.4828], ["O", 0.8812, 0.0452, 0.0601], ["O", 0.515, 0.6195, 0.7014], ["O", 0.0811, 0.6503, 0.9238], ["Nb", 0.7226, 0.1263, 0.0461], ["O", 0.7206, 0.4002, 0.9271], ["Zr", 0.4287, 0.4747, 0.7479], ["O", 0.9908, 0.2942, 0.303]]}, "structure_after_r2scan": {"lattice_angstrom": [[10.936, 0.25, -0.068], [0.25, 11.525, 0.175], [-0.068, 0.175, 11.429]], "sites_fractional": [["O", 0.6262, 0.0081, 0.0685], ["Zr", 0.1046, 0.932, 0.7476], ["O", 0.0403, 0.9618, 0.2102], ["O", 0.0966, 0.9403, 0.9367], ["Nb", 0.4587, 0.7704, 0.1052], ["O", 0.813, 0.2064, 0.5399], ["O", 0.2134, 0.0122, 0.3697], ["Zr", 0.9659, 0.1313, 0.207], ["O", 0.1839, 0.1895, 0.5783], ["O", 0.2224, 0.3243, 0.2419], ["Nb", 0.2309, 0.2841, 0.0686], ["O", 0.6383, 0.2408, 0.6887], ["O", 0.6194, 0.2343, 0.4068], ["O", 0.1274, 0.9444, 0.5605], ["O", 0.0676, 0.5397, 0.303], ["Nb", 0.5909, 0.6969, 0.8072], ["Nb", 0.8225, 0.1385, 0.7198], ["Nb", 0.9591, 0.6748, 0.2735], ["O", 0.5874, 0.2291, 0.0406], ["Nb", 0.7453, 0.1214, 0.4038], ["O", 0.3781, 0.1666, 0.4326], ["O", 0.9428, 0.0591, 0.3914], ["O", 0.3348, 0.6657, 0.4534], ["Nb", 0.378, 0.9054, 0.8442], ["O", 0.9952, 0.75, 0.1375], ["O", 0.6512, 0.4441, 0.1273], ["O", 0.8608, 0.5297, 0.174], ["O", 0.5331, 0.6054, 0.3777], ["O", 0.4835, 0.0709, 0.8596], ["O", 0.9512, 0.5543, 0.7501], ["O", 0.7408, 0.6138, 0.8579], ["O", 0.0323, 0.7818, 0.3739], ["Nb", 0.1034, 0.5168, 0.8681], ["O", 0.1552, 0.4164, 0.0012], ["O", 0.3806, 0.9331, 0.02], ["O", 0.741, 0.4462, 0.393], ["O", 0.611, 0.7779, 0.4958], ["O", 0.3388, 0.6805, 0.1105], ["O", 0.7358, 0.0157, 0.6682], ["O", 0.2796, 0.0093, 0.7308], ["Nb", 0.0706, 0.9432, 0.398], ["Nb", 0.4634, 0.7705, 0.414], ["Nb", 0.3816, 0.2724, 0.3159], ["O", 0.9899, 0.8139, 0.71], ["O", 0.2913, 0.4945, 0.6031], ["O", 0.489, 0.8504, 0.7299], ["O", 0.8524, 0.2617, 0.0956], ["O", 0.4639, 0.4113, 0.3264], ["Nb", 0.9871, 0.9002, 0.0448], ["Zr", 0.8886, 0.7249, 0.8142], ["O", 0.3091, 0.1911, 0.9623], ["O", 0.5089, 0.5473, 0.9064], ["O", 0.1028, 0.19, 0.1048], ["O", 0.5074, 0.7787, 0.9302], ["O", 0.6678, 0.9935, 0.4438], ["O", 0.4552, 0.8386, 0.2638], ["O", 0.7291, 0.4748, 0.6547], ["Zr", 0.6043, 0.9133, 0.6024], ["Nb", 0.0959, 0.3874, 0.3549], ["O", 0.5135, 0.435, 0.5626], ["O", 0.4892, 0.3369, 0.8515], ["O", 0.0546, 0.3972, 0.5115], ["Nb", 0.8238, 0.4186, 0.0626], ["O", 0.9358, 0.451, 0.9455], ["O", 0.7569, 0.1299, 0.8795], ["O", 0.7112, 0.7886, 0.7263], ["O", 0.2524, 0.814, 0.8254], ["Nb", 0.8217, 0.448, 0.7876], ["O", 0.9747, 0.0676, 0.7397], ["O", 0.4792, 0.0746, 0.6229], ["O", 0.3629, 0.2948, 0.6832], ["O", 0.2724, 0.3783, 0.4324], ["O", 0.8695, 0.8361, 0.9501], ["O", 0.5966, 0.6767, 0.1444], ["Zr", 0.4522, 0.0928, 0.04], ["O", 0.3853, 0.173, 0.1838], ["Nb", 0.1918, 0.3444, 0.6154], ["O", 0.2646, 0.5402, 0.8271], ["Zr", 0.2963, 0.0433, 0.5411], ["O", 0.1194, 0.3774, 0.7532], ["O", 0.7718, 0.1208, 0.2376], ["O", 0.3928, 0.3855, 0.0776], ["O", 0.799, 0.6895, 0.3163], ["Zr", 0.6802, 0.5634, 0.2677], ["Nb", 0.4005, 0.5071, 0.4573], ["Zr", 0.6895, 0.3579, 0.5271], ["Nb", 0.4906, 0.1892, 0.7363], ["O", 0.8746, 0.3004, 0.75], ["Nb", 0.5329, 0.4093, 0.9981], ["O", 0.4092, 0.8981, 0.5064], ["O", 0.895, 0.0446, 0.0583], ["O", 0.5044, 0.6227, 0.6945], ["O", 0.0491, 0.661, 0.9112], ["Nb", 0.7298, 0.1256, 0.0409], ["O", 0.7176, 0.3978, 0.9222], ["Zr", 0.4156, 0.4786, 0.7465], ["O", 0.9889, 0.2836, 0.3032]]}, "run_times": ["r²SCAN and HSE06 on the channel's crystal in our DFT code (8 atoms): 279 s on 16 vCPUs (AMD EPYC).", "melt and quench of the insulator on the channel with PET-MAD, 10 runs (234 atoms): 508 to 1,313 s each on 16 vCPUs (AMD EPYC, Intel Xeon).", "r²SCAN relaxation of the stack in our DFT code, 10 runs (234 atoms): 307 to 776 s each on 16 vCPUs (AMD EPYC, Intel Xeon).", "melt, quench and vibrations of the glass with PET-MAD, on its energy's gradient, 6 runs (97 atoms): 2,373 to 2,907 s each on 4 vCPUs (AMD EPYC, Intel Xeon).", "r²SCAN relaxation of the glass in our DFT code, 6 runs (97 atoms): 133 to 528 s each on 16 vCPUs (AMD EPYC, Intel Xeon).", "levels of the glass in our DFT code, once with HSE06 and twice with dielectric-dependent PBE0, 6 runs (97 atoms): 214 to 276 s each on 16 vCPUs (AMD EPYC)."]}